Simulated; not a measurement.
{"formula": "Y4AuTe", "space_group": "Pnma", "property": "magnetic ground state among collinear orders", "method": {"name": "r²SCAN", "program": "dft", "known_error": "On metals with no moment on V to Ni or in an f shell in our tests, it told rightly whether a magnet has a net moment or is an antiferromagnet in 4 of 7, gave moments to 7 of 18 that have no magnetic order, and made weak magnets' moments several times too large. Its competing phases and elements may have used any of our builds. Put on one zero, their energies agreed within 0.13 meV per atom in nine of ten, but about one magnetic run in fifty ended in another state."}, "notes": ["The moments are spins alone, and a site's is that within a sphere whose radius is about 0.4 of its atom's shortest bond.", "A label such as Y2 counts that element's sites, in the structure's order.", "The values with spin–orbit coupling rest on a further run, with no atom moved and the spins started along c. All the others leave it out.", "r²SCAN can give a metal moments that are too large, or that the real one lacks, and can choose the wrong order."], "caution": "Some of these results are doubtful; see the notes after them.", "structure": {"cell": {"a": 8.395, "b": 4.064, "c": 19.373}, "sites": [["Y", "4c", 0.0228, 0.25, 0.2167], ["Y", "4c", 0.015, 0.25, 0.9298], ["Y", "4c", 0.1281, 0.25, 0.4429], ["Y", "4c", 0.1563, 0.25, 0.6503], ["Au", "4c", 0.2429, 0.25, 0.0506], ["Te", "4c", 0.2764, 0.25, 0.8114]], "relaxed_in": "r²SCAN", "starting_structure": "a calculated one from the Alexandria database"}, "values": {"magnetic_order": "ferromagnetic", "kind_of_order_is_decided_in_this_method": false, "net_moment_μB_per_formula_unit": 0.96, "magnetisation_T": 0.068, "site_moments_μB": {"Y2": 0.04, "Y3": 0.21, "Y4": 0.07, "Au": 0.04}, "spin_polarisation_at_fermi_level_percent": -22, "with_spin_orbit": {"sizes_of_spin_moments_μB": {"Y": {"from": 0.03, "to": 0.21}}, "net_spin_moment_μB_per_formula_unit": 0.99}, "without_it_on_the_same_k_points": {"sizes_of_spin_moments_μB": {"Y": {"from": 0.03, "to": 0.21}}, "net_spin_moment_μB_per_formula_unit": 0.98}, "list_of_orders": [{"order": "parallel spins", "energy_meV_per_magnetic_atom": 0}, {"order": "spins opposed in none of the Y3–Y3 pairs at 6.93 Å and all at 8.57 Å", "energy_meV_per_magnetic_atom": 3.3}, {"order": "spins opposed in all of the Y3–Y3 pairs at 6.93 Å and half at 8.57 Å", "energy_meV_per_magnetic_atom": 12.3}, {"order": "no moments", "energy_meV_per_magnetic_atom": 67}]}, "ground_state": {"method": "r²SCAN", "program": "dft", "energy_above_hull_meV_per_atom": 44}, "notes_on_the_results": {"notes": ["By their coarse meshes of k-points, the list's energies can be several meV off.", "The polarisation is averaged over about 0.1 eV, and is negative since it favours the minority spin.", "The magnetic order is undecided, since the lowest states are too close to rank with confidence. One of them has opposed spins and no net moment, and the values are for another.", "This is the lowest state found from 12 collinear starts. The list's distances and energies, per magnetic atom, are from rougher runs with fewer k-points, on the structure relaxed from parallel spins. With the full k-points, and relaxed only where that promised a gain, the best other state lies 2.9 meV per magnetic atom higher. Most of the moment lies outside the spheres of the atoms that count as magnetic, so these energies aren't couplings between those atoms' spins. The atoms that count as magnetic here are 1/4 of the Y."]}}